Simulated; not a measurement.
{"formula": "Pt9CuSb2", "space_group": "P4/mmm", "property": "Bader charges", "method": {"name": "r²SCAN, with Bader's analysis of the density", "program": "our DFT code", "known_error": "In our tests on over 100 crystals, our DFT code's and VASP's mean charges of an element differed by 0.01 e in the median, and by about 0.3 e at most, in perchlorates, where our DFT code's match a calculation with all the electrons."}, "notes": ["Sites are numbered by element in the order of the structure's list, and are given only where an element's atoms differ by 0.05 e or more.", "A Bader charge is not an oxidation state: in a salt it's usually smaller, and in an alloy it also counts how the atoms share the space.", "Our own script averages the atoms' charges, and gives any maximum of the density on a bond between two like atoms of a non-metal or metalloid to those atoms.", "Electrons between the atoms, as in an electride, count as an atom's unless the density has a maximum there.", "The values leave out spin–orbit coupling."], "values": {"mean_charges_e": {"Pt": -0.29, "Cu": 0.45, "Sb": 1.08}, "charges_of_unlike_sites_e": {"Pt1": -0.13, "Pt2": -0.26, "Pt3": -0.37, "Pt4": -0.3}, "mean_basin_volumes_Å3": {"Pt": 16.7, "Cu": 10.3, "Sb": 14.9}}, "structure": {"cell": {"a": 3.989, "c": 11.984}, "sites": [["Pt", "1a", 0, 0, 0], ["Pt", "2e", 0, 0.5, 0.5], ["Pt", "2g", 0, 0, 0.3349], ["Pt", "4i", 0, 0.5, 0.156], ["Cu", "1c", 0.5, 0.5, 0], ["Sb", "2h", 0.5, 0.5, 0.3151]], "relaxed_in": "r²SCAN", "starting_structure": "a calculated one from the Alexandria database"}, "ground_state": {"method": "r²SCAN", "program": "our DFT code", "energy_above_hull_meV_per_atom": 48, "magnetic_order": "none"}, "run_times": {"this_property": ["Our DFT code, r²SCAN single point with Bader charges (12 atoms, 486 k-points): 42 s on 4 vCPUs (AMD EPYC)."]}}